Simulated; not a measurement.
{"formula": "Nb2S", "space_group": "C2/m", "property": "orbital make-up of the electronic states", "method": {"name": "r²SCAN, with Löwdin's projections of the states", "program": "our DFT code", "known_error": "In our tests on 61 crystals, our DFT code and VASP agreed within 0.05 eV on a centre and 1 point on a share nine times in ten, but another choice of orbitals often changes a share by 10 to 60% of itself, and typically moves a centre by 0.1 eV, or by 0.3 for an early metal's d and 0.7 for a metal's p."}, "notes": ["Our DFT code projects the states on free atoms' orbitals, made orthogonal by Löwdin's method, and our own script averages over energy, so counts and shares are approximate.", "A shell's centre is the mean energy of the middle 80% of its filled states, over all its element's atoms, and its marks are the means around their 10% and 90% points. Its count includes its share of the bonds, so a formally empty shell has one too.", "Energies are from the Fermi level, and states are counted down to −17 eV. A shell may have gaps between its marks, so its centre is a mean and needn't be a level. Weight in a distant band can pull a mark far out, and the centre too.", "Densities of states are of both spins, and are converged to about 5%, except beside narrow peaks and in dips. Those at the Fermi level are averaged over about 0.1 eV, so beside a steep edge they take in its tail.", "The rest of the states lies in shells that aren't named, such as most elements' outer s, or in no orbital, as between the atoms. Most metals' empty p shells aren't projected on, so their neighbours' counts and shares take in part of that weight."], "values": {"filled_shells": {"Nb 4d": {"electrons_per_atom": 4.2, "centre_eV": -2.45, "lower_mark_eV": -6.2, "upper_mark_eV": -0.6}, "S 3p": {"electrons_per_atom": 4.4, "centre_eV": -5.4, "lower_mark_eV": -6.8, "upper_mark_eV": -2.7}}, "states_at_the_fermi_level_per_eV_per_atom": 0.55, "mean_states_per_eV_per_atom_in_ranges_from_the_fermi_level": {"−1.5 to 0 eV": 0.69, "−0.3 to 0 eV": 0.54, "0 to 0.3 eV": 0.54, "0 to 1.5 eV": 0.58}, "shares_at_the_fermi_level_percent": {"Nb 4d": 86, "S 3p": 7, "the rest": 7}, "states_at_the_fermi_level_per_eV_per_atom_of_its_element": {"Nb 4d": 0.72, "S 3p": 0.12}}, "structure": {"cell": {"a": 13.764, "b": 3.367, "c": 9.159, "beta": 93.18}, "sites": [["Nb", "4i", 0.081, 0, 0.3892], ["Nb", "4i", 0.2113, 0, 0.1193], ["Nb", "4i", 0.2593, 0, 0.6232], ["Nb", "4i", 0.4111, 0, 0.3442], ["S", "4i", 0.1504, 0, 0.8568], ["S", "4i", 0.4224, 0, 0.8121]], "relaxed_in": "r²SCAN", "starting_structure": "a calculated one from the Alexandria database"}, "ground_state": {"method": "r²SCAN", "program": "our DFT code", "energy_above_hull_meV_per_atom": 16, "magnetic_order": "none"}, "notes_on_the_results": {"notes": ["Within 1.5 eV of the Fermi level the density of states, per eV and atom and averaged over about 0.1 eV, is highest (1.00) at −1.35 eV. Within 1.5 eV of the Fermi level it is lowest (0.46) at +0.55 eV."]}, "run_times": {"this_property": ["Our DFT code, r²SCAN single point with density of states (12 atoms, 484 k-points, 2,800-point k-mesh for the density of states): 97 s on 16 vCPUs (Intel Xeon)."]}}